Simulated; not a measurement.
{"formula": "Sc2MnInC", "space_group": "P4/mmm", "property": "electric field gradients and quadrupole couplings", "method": {"name": "r²SCAN", "program": "dft", "known_error": "In our tests on 74 crystals, none a known magnet or with a U, 83 quadrupole couplings lay typically 10% from the measured ones, but small ones can be far off, and in four salts with nearly degenerate d orbitals Fe's Mössbauer splittings were mostly 1.6 to 3 times too large."}, "notes": ["The gradients are for atoms at rest. Vzz is the tensor's principal value of largest size. A coupling is the size of eQVzz/h, for the isotope's tabulated quadrupole moment Q (Stone, IAEA, INDC(NDS)-0833, 2021).", "Spin–orbit coupling is left out, which can move the gradients at and beside In. In our tests it moved some heavy elements' by next to nothing, and Bi's in Bi₂Se₃ by over half.", "The gradients are those of the magnetic state, whose order, uneven filling of the orbitals or slight distortion can give a site a gradient or an asymmetry that the structure's symmetry forbids. Where it makes a site's atoms differ, the largest is given. An NQR line leaves out the hyperfine field of that order, which would split it.", "The remaining notes are on the crystal's structure and ground state.", "r²SCAN can give a metal moments that are too large, or that the real one lacks, and can choose the wrong order."], "caution": "Some of these results are doubtful; see the notes after them.", "structure": {"cell": {"a": 4.567, "c": 4.049}, "sites": [["Sc", "2e", 0, 0.5, 0.5], ["Mn", "1a", 0, 0, 0], ["In", "1c", 0.5, 0.5, 0], ["C", "1b", 0, 0, 0.5]], "relaxed_in": "r²SCAN", "starting_structure": "a calculated one from the Alexandria database"}, "values": {"sites": {"Sc": {"Vzz_1e21_V_per_m2": -8.52, "asymmetry": 0.1, "isotope": "45Sc", "quadrupole_coupling_size_MHz": 45.3, "highest_NQR_line_MHz": 9.7}, "Mn": {"Vzz_1e21_V_per_m2": -11.4, "asymmetry": 0.0, "isotope": "55Mn", "quadrupole_coupling_size_MHz": 91.0, "highest_NQR_line_MHz": 27.3}, "In": {"Vzz_1e21_V_per_m2": -6.82, "asymmetry": 0.0, "Vzz_axis": "along c", "isotope": "115In", "quadrupole_coupling_size_MHz": 127, "highest_NQR_line_MHz": 21.2}, "C": {"Vzz_1e21_V_per_m2": 0.32, "asymmetry": 0.0}}}, "ground_state": {"method": "r²SCAN", "program": "dft", "energy_above_hull_meV_per_atom": 0, "magnetic_order": "antiferromagnetic"}, "notes_on_the_results": {"notes": ["By Löwdin's projections, In's p orbital along the axis of Vzz holds 0.96 electrons, and the two across it 0.96 each on average. These counts move charge from anions to cations, so they compare only between sites with like neighbours, and to about 0.03 electron. In our tests an imbalance of under 0.2 electron followed the gradient poorly.", "At Sc, Mn and C, a coarser mesh of k-points may change the gradient by up to a quarter, or by 0.04 × 10²¹ V/m² where it is small."]}, "run_times": {"this_property": ["r²SCAN single point with electric field gradients, 2 runs (10 atoms, spin-polarised): 22 s (1,152 k-points) and 30 s (2,268 k-points) on 16 vCPUs.", "r²SCAN single point (10 atoms, 512 k-points, spin-polarised): 40 s on 4 vCPUs (Intel Xeon).", "Together these used 17 vCPU-minutes."]}}